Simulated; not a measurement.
{"formula": "In2AlAsSe3", "space_group": "Cm", "property": "electric field gradients and quadrupole couplings", "method": {"name": "r²SCAN+rVV10", "program": "dft", "known_error": "In our tests on 74 crystals, 83 quadrupole couplings of various elements lay typically 10% from the measured ones, and within 25% four times in five, though small ones can be far off."}, "notes": ["The gradients are for atoms at rest. Vzz is the tensor's principal value of largest size. A coupling is the size of eQVzz/h, for the isotope's tabulated quadrupole moment Q (Stone, IAEA, INDC(NDS)-0833, 2021). A site's number counts its element's sites in the structure's order.", "Spin–orbit coupling is left out, which can move the gradients at and beside In. In our tests it moved some heavy elements' by next to nothing, and Bi's in Bi₂Se₃ by over half."], "caution": "Some of these results are doubtful; see the notes after them.", "structure": {"cell": {"a": 13.566, "b": 4.05, "c": 7.021, "beta": 99.1}, "sites": [["In", "2a", 0, 0, 0], ["In", "2a", 0.2593, 0, 0.727], ["Al", "2a", 0.4927, 0, 0.4939], ["As", "2a", 0.0625, 0, 0.6678], ["Se", "2a", 0.3204, 0, 0.4061], ["Se", "2a", 0.5778, 0, 0.211], ["Se", "2a", 0.8061, 0, 0.9679]], "relaxed_in": "r²SCAN+rVV10", "starting_structure": "a calculated one, made by putting other elements into a structure from the Materials Project or the Crystallography Open Database and relaxing it with the learned potential PET-OMat"}, "values": {"sites": {"In1": {"Vzz_1e21_V_per_m2": -6.23, "asymmetry": 0.75, "isotope": "115In", "quadrupole_coupling_size_MHz": 116, "highest_NQR_line_MHz": 18.5}, "In2": {"Vzz_1e21_V_per_m2": -8.47, "asymmetry": 0.49, "isotope": "115In", "quadrupole_coupling_size_MHz": 158, "highest_NQR_line_MHz": 25.8}, "Al": {"Vzz_1e21_V_per_m2": -1.78, "asymmetry": 0.87, "isotope": "27Al", "quadrupole_coupling_size_MHz": 6.32, "highest_NQR_line_MHz": 1.71}, "As": {"Vzz_1e21_V_per_m2": 7.88, "asymmetry": 0.71, "Vzz_axis": "at 83° to its shortest bond (to Al)", "isotope": "75As", "quadrupole_coupling_size_MHz": 59.3, "highest_NQR_line_MHz": 32.1}, "Se1": {"Vzz_1e21_V_per_m2": -29.0, "asymmetry": 0.67}, "Se2": {"Vzz_1e21_V_per_m2": -15.0, "asymmetry": 0.18}, "Se3": {"Vzz_1e21_V_per_m2": -11.2, "asymmetry": 0.35}}}, "ground_state": {"method": "r²SCAN+rVV10", "program": "dft", "energy_above_hull_meV_per_atom": 34, "magnetic_order": "none"}, "notes_on_the_results": {"notes": ["By Löwdin's projections, As's p orbital along the axis of Vzz holds 1.23 electrons, and the two across it 1.31 each on average. These counts move charge from anions to cations, so they compare only between sites with like neighbours, and to about 0.03 electron. In our tests an imbalance of under 0.2 electron followed the gradient poorly.", "Where the asymmetry is near 1, Vzz's sign and axis say little.", "The remaining notes are on the crystal's structure and ground state.", "At its size, the gap in r²SCAN+rVV10 is typically 20 to 40% too narrow, by our tests, and can be under half the real one."]}, "run_times": {"this_property": ["r²SCAN+rVV10 single point with electric field gradients (7 atoms, 225 k-points): 34 s on 4 vCPUs (AMD EPYC).", "r²SCAN+rVV10 single point (7 atoms, 225 k-points): 34 s on 4 vCPUs (AMD EPYC).", "Together these used 4.5 vCPU-minutes."]}}